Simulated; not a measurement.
{"formula": "Sr2CoPtO6", "space_group": "P-1", "property": "lattice thermal conductivity", "of": {"temperature_K": 300}, "method": {"name": "harmonic phonons by finite displacements in r²SCAN+U", "program": "Our DFT code for the forces and phonopy 4.13 for the interpolation, with our own scripts for the force constants and sums", "known_error": "In our tests of r²SCAN, 11 of 136 crystals with a measured structure had an imaginary mode, and in 7 crystals whose lowest mode was at 20i to 73i cm⁻¹, VASP's lay within 9 cm⁻¹ of it."}, "notes": ["The electrons are smeared by 0.15 eV, which weakens any anomaly that comes from the Fermi surface.", "r²SCAN can invent an imaginary mode in a magnetic metal: in our test it gave a stable ferromagnet (hcp Co) a large one, in two programs.", "The k-points can move a metal's low modes far: in our tests a denser mesh raised one by half in one metal, and made a large imaginary one real in another.", "Wavevectors q are in the reciprocal axes of the conventional cell.", "The values leave out spin–orbit coupling.", "The remaining notes are on the crystal's structure and ground state.", "The magnetic orders were compared without spin–orbit coupling, which is strong on Pt, and can change which is lowest.", "r²SCAN+U can choose the wrong magnetic order, or give one to a crystal that really has none."], "caution": "The crystal's structure or ground state is in some doubt; see the notes after the results.", "values": {"conductivity_W_per_m_K": null}, "structure": {"cell": {"a": 5.492, "b": 5.508, "c": 5.524, "alpha": 118.78, "beta": 91.59, "gamma": 118.53}, "sites": [["Sr", "2i", 0.2531, 0.505, 0.7538], ["Co", "1a", 0, 0, 0], ["Pt", "1f", 0.5, 0, 0.5], ["O", "2i", 0.1953, 0.9456, 0.6894], ["O", "2i", 0.2781, 0.0023, 0.2145], ["O", "2i", 0.2811, 0.5083, 0.2243]], "relaxed_in": "r²SCAN+U (U = 2.3 eV on Co)", "starting_structure": "a calculated one from the Alexandria database"}, "ground_state": {"method": "r²SCAN+U", "program": "our DFT code", "energy_above_hull_meV_per_atom": 28, "magnetic_order": "ferromagnetic", "kind_of_order_is_decided_in_this_method": false}, "notes_on_the_results": {"notes": ["No conductivity was calculated, since the Boltzmann equation needs every phonon to be real.", "There are imaginary modes at 1 of the 8 wavevectors that were calculated. The lowest calculated mode is 44i cm⁻¹ at q = (1/2, 0, 1/2). It has 60% of its kinetic energy on O and 40% on Sr. O moves furthest. So the crystal, as calculated, would distort at 0 K, unless zero-point motion prevents it. Heat can make such a structure stable, which harmonic phonons can't show.", "The remaining notes are on the crystal's structure and ground state.", "The magnetic order is undecided, since the lowest states are too close to rank with confidence.", "The crystal comes out as a metal with its U, which suits insulators: a U favours moments, and an order of charges or orbitals that would open a gap can be missed."]}, "run_times": {"this_property": ["Our DFT code, r²SCAN+U single point, 170 runs (spin-polarised): from 37 s (10 atoms, 8×8×8 k-mesh) to 5.6 min (20 atoms, 840 k-points) on 16 vCPUs, summing to 4.5 h.", "phonopy, phonon spectrum and thermal properties from given force constants (10 atoms): 2 s on 4 vCPUs (AMD EPYC).", "phonopy, phonon density of states from given force constants (10 atoms): 2 s on 4 vCPUs (AMD EPYC).", "Together these used 71 vCPU-hours."]}}